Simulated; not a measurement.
{"formula": "Eu(NO3)(OH)2", "space_group": "P2_1", "property": "relaxed structure and formation energy", "method": {"name": "r²SCAN+rVV10", "program": "dft", "known_error": "On layered crystals in our tests, it missed measured formation enthalpies by 0.08 eV per atom and volumes by 1.9% on average. Its competing phases and elements may have used any of our builds. Put on one zero, their energies agreed within 0.13 meV per atom in nine of ten, but about one magnetic run in fifty ended in another state."}, "notes": ["A learned potential took the relaxation's first steps, and DFT finished it. No distortion of lower symmetry was looked for, except any that an order of spins or orbitals brings, so the crystal may be unstable against one.", "The hull is built from a list of measured and predicted phases of these elements, in the same method. Most of those were relaxed by a learned potential and then loosely by DFT, which in a few left the potential's cell as it was.", "The formation energy leaves out zero-point energy, which matters with so much hydrogen.", "A label such as H1 counts that element's sites, in the structure's order.", "Our list of phases has no other structure of this formula, so none was compared.", "r²SCAN puts Eu's filled 4f levels too high, which narrows the gap of a compound of divalent Eu or closes it, and its volume can be 5% too small. It also binds trivalent Eu too weakly, by about 0.6 eV for each Eu atom beyond its usual error, in our test against measurement.", "Its gap is called direct or indirect in the zone of the magnetic cell, which is twice as large as the crystal's primitive cell and folds its bands.", "Beside the open 4f shell of trivalent Ce, Eu or Yb, the gap in r²SCAN+rVV10 usually opens at the 4f levels, and was 4 to 8 times too narrow in our tests on five oxides.", "r²SCAN+rVV10 can choose the wrong magnetic order, or give one to a crystal that really has none."], "caution": "Some of these results are doubtful; see the notes after them.", "values": {"formation_energy_eV_per_atom": -1.489, "energy_above_hull_meV_per_atom": 0, "cohesive_energy_eV_per_atom": 4.39, "band_gap_eV": 0.63, "gap_is_direct": true, "least_direct_gap_eV": 0.63, "density_g_per_cm3": 4.66, "volume_Å3_per_atom": 9.82, "magnetic_order": "antiferromagnetic", "kind_of_order_is_decided_in_this_method": false, "net_moment_μB_per_formula_unit": 0.0, "dimensions_of_bonding": 2, "is_polar": true, "nearest_neighbours_Å": {"H–O": 0.97, "N–O": 1.22, "Eu–O": 2.35}, "neighbours": {"Eu": "9 O at 2.35 to 2.61 Å", "N": "3 O (1 at 1.22, 1 at 1.26 and 1 at 1.28 Å)", "H1": "1 O at 0.97 Å, facing 1 O at 2.31 Å (O–H···O 155°)", "H2": "1 O at 0.97 Å, facing 1 O at 1.84 Å (O–H···O 166°)", "O1 and O5": "1 H at 0.97 Å and 3 Eu at 2.35 to 2.49 Å", "O2": "1 N at 1.26 Å and 1 Eu at 2.59 Å", "O3": "1 N at 1.22 Å", "O4": "1 N at 1.28 Å and 2 Eu at 2.60 and 2.61 Å"}, "shortest_distances_of_other_pairs_Å": {"Eu–Eu": 3.76}, "lowest_mixture_of_other_formulas": [{"formula": "Eu4O(NO3)(OH)9", "space_group": "P2_1", "share_of_atoms": 0.545, "formation_energy_eV_per_atom": -1.84, "structure_is_by_analogy": true}, {"formula": "Eu(NO3)3", "space_group": "P2_1/c", "share_of_atoms": 0.35, "formation_energy_eV_per_atom": -0.958, "structure_is_from": "the Materials Project"}, {"formula": "Eu(NO3)3·6H2O", "space_group": "P-1", "share_of_atoms": 0.104, "formation_energy_eV_per_atom": -1.043}], "energy_above_that_mixture_meV_per_atom": -41}, "structure": {"cell": {"a": 6.224, "b": 3.759, "c": 7.63, "beta": 97.96}, "sites": [["Eu", "2a", 0.2318, 0, 0.4044], ["N", "2a", 0.2818, 0.3843, 0.0643], ["H", "2a", 0.1048, -0.0038, 0.7684], ["H", "2a", 0.3352, 0.4786, 0.6888], ["O", "2a", 0.028, 0.0041, 0.6488], ["O", "2a", 0.1576, 0.1222, 0.0679], ["O", "2a", 0.3161, 0.5226, 0.9261], ["O", "2a", 0.3736, 0.5013, 0.213], ["O", "2a", 0.3748, 0.4939, 0.5706]], "relaxed_in": "r²SCAN+rVV10", "before_relaxation": {"source": "a guess, made by putting other elements into another crystal's structure, and relaxing or resizing it with learned potentials", "space_group": "P2_1", "cell": {"a": 6.408, "b": 3.746, "c": 7.739, "beta": 96.81}, "sites": [["Eu", "2a", 0.2352, 0, 0.414], ["N", "2a", 0.2772, 0.3548, 0.0717], ["H", "2a", 0.0817, 0.0053, 0.7617], ["H", "2a", 0.3491, 0.4767, 0.6974], ["O", "2a", 0.0124, 0.0084, 0.643], ["O", "2a", 0.1536, 0.0963, 0.0851], ["O", "2a", 0.3056, 0.4819, 0.9301], ["O", "2a", 0.3732, 0.4799, 0.2135], ["O", "2a", 0.3773, 0.4896, 0.577]]}}, "notes_on_the_results": {"notes": ["Through its 9 O, Eu shares faces with 2 Eu, edges with 4 Eu and 1 N, and a corner with 1 N. Through its 3 O, N shares an edge with 1 Eu, and a corner with 1 Eu.", "The strongest bonds, judged by their lengths, form layers, and the shortest contact between those is H–O at 1.84 Å. Between atoms other than H it is O–O at 2.79 Å.", "The formation energy is relative to distorted bcc Eu (antiferromagnetic in r²SCAN+rVV10), N₂ molecules, H₂ molecules and O₂ molecules.", "Its Eu has a moment of about 6 μB, which marks it as trivalent, or nearly so. The real trivalent ion has no moment in its ground state, since its orbital moment, which is left out here, cancels its spin. r²SCAN+rVV10 also puts its one empty majority-spin 4f level at or just above the Fermi level, which closes any real gap or makes it far too narrow.", "The magnetic order is undecided, since the lowest states are too close to rank with confidence.", "The gap depends on the order: in r²SCAN+rVV10 and on the same k-points, another state, with a net moment of 6.0 μB per formula unit, has a gap that is 0.11 eV narrower."]}, "run_times": {"relaxation_and_ground_state": ["The learned potential PET-OMat, first guess at the structure, which DFT may not use (18 atoms): 9 s on 4 vCPUs (AMD EPYC).", "r²SCAN+rVV10 single point (18 atoms, 48 k-points, spin-polarised): 29 s on 4 vCPUs (AMD EPYC).", "r²SCAN+rVV10 single point, 15 runs (spin-polarised): from 10 s (18 atoms, 72 k-points, light settings) to 35 s (72 atoms, 20 k-points, light settings) on 16 vCPUs (AMD EPYC), summing to 4.7 min.", "r²SCAN+rVV10 relaxation, 4 runs (spin-polarised): from 36 s (18 atoms, 210 k-points, 2 steps) to 53 s (18 atoms, 96 k-points, 11 steps) on 16 vCPUs (AMD EPYC), summing to 2.9 min.", "r²SCAN+rVV10 single point with band energies, 2 runs (36 atoms, 112 k-points, spin-polarised): 73 s (bands at 29 k-points) and 1.8 min (bands at 121 k-points) on 16 vCPUs (AMD EPYC).", "Together these used 2.9 vCPU-hours."]}}